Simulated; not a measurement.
{"formula": "LaB6", "space_group": "Pm-3m", "property": "the bulk modulus, at the volume where the RPA's energy is least", "method": {"name": "the RPA on the bulk modulus, starting from the crystal as relaxed in r²SCAN", "program": "VASP 6.6.1; our DFT code", "by_quantity": ["bulk modulus: RPA"], "in_general": "Exact exchange plus correlation in the random-phase approximation (RPA), on r²SCAN's orbitals, at five volumes, without vibrations. The ground state's own method gives the curve's shape. Against measurements listed by Goldzak et al. (2022) and Levämäki et al. (2014), it missed on average by 2% for seven simple insulators, 4% for ten nonmagnetic transition metals and 7% for five soft metals. r²SCAN missed by 3, 8 and 6%. VASP gives the exchange and correlation energies, or our DFT code for a soft metal, and in a check the other repeats them. Our own scripts choose the cells, combine and extrapolate the runs, and fit the curve.", "caveats": ["The error is judged from the energies' scatter and their changes with the settings, and from the error of the volume, on which a modulus depends steeply. It leaves out the RPA's own error."]}, "notes": ["The error is judged from the energies' scatter and their changes with the settings, and from the error of the volume, on which a modulus depends steeply. It leaves out the RPA's own error. The calculations went as far as 64 k-points."], "values": {"bulk_modulus_by_the_RPA_in_GPa": 183}, "structure": {"cell": {"a": 4.153}, "sites": [["La", "1a", 0, 0, 0], ["B", "6f", 0.2, 0.5, 0.5]], "relaxed_in": "r²SCAN", "starting_structure": "a measured one from the Crystallography Open Database"}, "notes_on_the_results": {"notes": ["VASP calculated the energy by the RPA, with exact exchange, on r²SCAN's orbitals, at 8.38, 9.26, 10.23, 11.31 and 12.50 Å³ per atom. At each volume, r²SCAN relaxed the atoms.", "Bulk modulus by the RPA: 183 ± 17 GPa, at zero pressure and without vibrations. That is at 10.15 Å³ per atom, where its energy is least.", "From the same cells r²SCAN gives 180 GPa, at its own 10.23 Å³ per atom. The two methods' own moduli differ by no more than the error, so this doesn't settle which is the larger.", "At those volumes the RPA's energy lies 239, 52, 0, 63 and 220 meV per atom above the lowest of them, and r²SCAN's figures are 256, 61, 0, 54 and 205.", "r²SCAN's curve is scaled and tilted to fit the RPA's energies, which scatter about it by 0.3 meV per atom. The symmetry is kept, so nothing here tests whether the crystal is stable."], "on_the_method": {"uncertainty_of_the_calculation": {"bulk modulus": "16 GPa"}}}, "run_times": {"this_calculation": ["Our DFT code, r²SCAN relaxation in a fixed cell, 5 runs (7 atoms, 1,372 k-points): from 6 s (3 steps) to 11 s (4 steps) on 4 vCPUs (AMD EPYC), summing to 41 s."]}}